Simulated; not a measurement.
{"formula": "SrLa2Fe3O9", "space_group": "P2_1/c", "property": "relaxed structure and formation energy", "method": {"name": "r²SCAN+U (U = 2.5 eV on Fe)", "program": "dft", "known_error": "On oxides and halides with a U in our tests, it missed measured formation enthalpies by 0.03 eV per atom and volumes by 1% on average. Its competing phases and elements may have used any of our builds. Put on one zero, their energies agreed within 0.13 meV per atom in nine of ten, but about one magnetic run in fifty ended in another state."}, "notes": ["The hull is built from a list of measured and predicted phases of these elements, in the same method. Most of those were relaxed by a learned potential and then loosely by DFT, which in a few left the potential's cell as it was.", "The energies of the metals with a U, and of O₂, F₂ and Cl₂, each have a shift that is fitted to measured formation enthalpies.", "The states at the Fermi level are averaged over about 0.1 eV.", "A label such as La1 counts that element's sites, in the structure's order.", "The formation energy is relative to fcc Sr (ferromagnetic in r²SCAN, unlike the real metal; the moments lower that metal by about 8 meV per Sr atom), double hcp La, Fe's fitted energy and O₂'s fitted energy.", "Our list of phases has no other structure of this formula, so none was compared.", "The relaxed crystal is itself among the listed phases, one from the Materials Project.", "r²SCAN+U can choose the wrong magnetic order, or give one to a crystal that really has none."], "caution": "Some of these results are doubtful; see the notes after them.", "values": {"formation_energy_eV_per_atom": -2.64, "energy_above_hull_meV_per_atom": 7, "band_gap_eV": 0.0, "states_at_fermi_level_per_eV_per_atom": 0.11, "unenhanced_sommerfeld_coefficient_mJ_per_K2_per_mol_of_atoms": 0.25, "density_g_per_cm3": 6.28, "volume_Å3_per_atom": 11.93, "magnetic_order": "ferrimagnetic", "kind_of_order_is_decided_in_this_method": false, "net_moment_μB_per_formula_unit": 4.0, "dimensions_of_bonding": 3, "is_polar": false, "nearest_neighbours_Å": {"Fe–O": 1.96, "La–O": 2.42, "Sr–O": 2.52}, "neighbours": {"Sr": "12 O at 2.52 to 3.15 Å [distorted SrO₁₂ cuboctahedron]", "La1": "12 O at 2.44 to 3.13 Å [distorted LaO₁₂ cuboctahedron]", "La2": "10 O at 2.42 to 3.01 Å [2 more O at 3.14 Å]", "Fe1, Fe2, Fe3 and Fe4": "6 O at 1.96 to 2.03 Å [FeO₆ octahedron, angles 85 to 93°]", "O1": "2 Fe at 1.97 and 2.02 Å (158° apart) and 3 La (1 at 2.44, 1 at 2.65 and 1 at 2.92 Å)", "O2, O3 and O7": "2 Fe at 1.96 to 2.00 Å (163 to 167° apart), 3 La at 2.49 to 3.12 Å and 1 Sr at 2.52 to 2.69 Å", "O4 and O6": "2 Fe at 1.96 to 1.97 Å (157 to 161° apart), 1 La at 2.42 to 2.48 Å and 2 Sr at 2.67 to 2.87 Å", "O5": "2 Fe at 1.96 Å (164° apart), 2 Sr at 2.55 and 3.04 Å and 2 La at 2.63 and 2.83 Å", "O8": "2 Fe at 1.96 and 2.01 Å (162° apart), 2 La at 2.50 and 2.62 Å and 1 Sr at 2.86 Å", "O9": "2 Fe at 1.97 and 2.03 Å (161° apart), 3 La (1 at 2.50, 1 at 2.64 and 1 at 2.81 Å) and 1 Sr at 3.13 Å"}, "shortest_distances_of_other_pairs_Å": {"Sr–Fe": 3.29, "La–Fe": 3.29, "Fe–Fe": 3.86, "La–La": 3.87, "Sr–La": 3.88}, "lowest_mixture_of_other_formulas": [{"formula": "LaFeO3", "space_group": "Pnma", "share_of_atoms": 0.556, "formation_energy_eV_per_atom": -2.848, "structure_is_from": "the Materials Project"}, {"formula": "Sr3LaFe4O12", "space_group": "Im-3m", "share_of_atoms": 0.444, "formation_energy_eV_per_atom": -2.396, "structure_is_by_analogy": true}], "energy_above_that_mixture_meV_per_atom": 7}, "structure": {"cell": {"a": 13.587, "b": 5.51, "c": 9.561, "beta": 90.3}, "sites": [["Sr", "4e", 0.2488, 0.0131, 0.9979], ["La", "4e", 0.0849, 0.5152, 0.1641], ["La", "4e", 0.4179, 0.5199, 0.8303], ["Fe", "2a", 0, 0, 0], ["Fe", "2b", 0.5, 0, 0], ["Fe", "4e", 0.1689, 0.0001, 0.3329], ["Fe", "4e", 0.3306, 0.0026, 0.6658], ["O", "4e", 0.0602, -0.0091, 0.1874], ["O", "4e", 0.0854, 0.2269, 0.4444], ["O", "4e", 0.0961, 0.7359, 0.4322], ["O", "4e", 0.2306, 0.23, 0.7332], ["O", "4e", 0.2445, 0.7354, 0.7233], ["O", "4e", 0.2733, 0.0035, 0.4768], ["O", "4e", 0.4011, -0.007, 0.8494], ["O", "4e", 0.423, 0.2295, 0.1124], ["O", "4e", 0.4362, 0.7281, 0.0971]], "relaxed_in": "r²SCAN+U (U = 2.5 eV on Fe)", "before_relaxation": {"source": "a calculated one from the Materials Project", "space_group": "P2_1/c", "cell": {"a": 13.71, "b": 5.557, "c": 9.674, "beta": 90.44}, "sites": [["Sr", "4e", 0.2486, 0.0058, 0.9983], ["La", "4e", 0.0851, 0.5042, 0.1628], ["La", "4e", 0.4193, 0.5003, 0.8299], ["Fe", "2a", 0, 0, 0], ["Fe", "2b", 0.5, 0, 0], ["Fe", "4e", 0.168, 0.0003, 0.3333], ["Fe", "4e", 0.331, 0.0002, 0.6661], ["O", "4e", 0.0574, 0.0046, 0.1926], ["O", "4e", 0.0891, 0.2356, 0.4446], ["O", "4e", 0.0959, 0.7477, 0.4411], ["O", "4e", 0.2329, 0.2383, 0.7289], ["O", "4e", 0.2378, 0.7455, 0.7232], ["O", "4e", 0.2759, 0.0046, 0.474], ["O", "4e", 0.3986, 0.0039, 0.852], ["O", "4e", 0.4285, 0.2432, 0.1127], ["O", "4e", 0.4329, 0.7382, 0.1057]]}}, "notes_on_the_results": {"notes": ["DFT reaches this structure both by itself and after a learned potential has taken the relaxation's first steps. No distortion of lower symmetry was looked for, except any that an order of spins or orbitals brings, so the crystal may be unstable against one.", "Through its 12 O, Sr shares faces with 5 La and 8 Fe, an edge with 1 La, and corners with 6 Sr and 6 La. Through its 12 O, La1 shares faces with 3 Sr, 3 La and 8 Fe, and corners with 3 Sr and 8 La. Through its 10 O, La2 shares faces with 2 Sr, 2 La and 4 Fe, edges with 1 Sr, 1 La and 4 Fe, and corners with 3 Sr and 6 La. Through its 6 O, each Fe shares faces with 2 to 3 Sr and 3 to 6 La, edges with 0 to 2 La, and corners with 6 Fe (Fe–O–Fe 157 to 167°).", "The magnetic order is undecided, since the lowest states are too close to rank with confidence.", "In its magnetic order, a distortion shifts atoms by up to 0.04 Å, which is averaged out in the structure that is given. Before that averaging, Fe2 has 6 O at 1.93 to 2.00 Å; Fe1 has 6 O at 1.93 to 2.00 Å; half of Fe3 has 6 O at 1.93 to 2.03 Å and half has 6 O at 1.98 to 2.02 Å.", "Occupations of the d shells' natural orbitals, out of 1 for each spin, with U = 2.5 eV on Fe: Fe1, majority 1.00 × 3, 0.94, 0.92 and minority 0.30 × 2, 0.12 × 3; Fe2, majority 1.00 × 3, 0.93, 0.92 and minority 0.30 × 2, 0.12 × 2, 0.11; Fe3, majority 1.00 × 3, 0.96, 0.95 and minority 0.29, 0.28, 0.11 × 3; Fe4, majority 1.00 × 3, 0.96, 0.95 and minority 0.29 × 2, 0.11 × 3.", "The electrons with a U may settle in several states, and this is the lowest that a search found in this cell.", "Its Fermi level lies about 0.4 eV below a gap of about 1.2 eV, with 4 holes between them for every 60 atoms.", "The crystal comes out as a metal with its U, which suits insulators: a U favours moments, and an order of charges or orbitals that would open a gap can be missed."]}, "run_times": {"relaxation_and_ground_state": ["The learned potential PET-OMat, first guess at the structure, which DFT may not use (60 atoms): 12 s on 4 vCPUs (AMD EPYC).", "r²SCAN+U single point, 105 runs: from 13 s (60 atoms, 36 k-points, light settings) to 5.7 min (60 atoms, 120 k-points, spin-polarised) on 16 vCPUs, summing to 2.6 h.", "r²SCAN+U search for the lowest filling of the orbitals, 4 runs (60 atoms, 4 k-points, spin-polarised, light settings): 2.1 to 9.1 min each on 4 vCPUs (Intel Xeon), summing to 27 min.", "r²SCAN+U relaxation, 11 runs (60 atoms, spin-polarised): from 1.8 min (24 k-points, 5 steps) to 11 min (60 k-points, 7 steps) on 16 vCPUs, summing to 55 min.", "r²SCAN+U single point with band energies, 2 runs (60 atoms, 126 k-points, spin-polarised): 6.1 min (bands at 5 k-points) and 13 min (bands at 115 k-points) on 16 vCPUs (Intel Xeon).", "Together these used 63 vCPU-hours."]}}